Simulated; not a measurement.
{"formula": "Ca3Au2Zn4", "space_group": "C2/m", "property": "optical response and colour of a metal", "method": {"name": "r²SCAN", "program": "dft", "known_error": "In our tests on 21 metals, its reflectance near 633 nm missed the measured one by 4 percentage points in the median, but by 19 to 28 in copper, TiN and AuAl₂, and in an earlier test by 38 in VN."}, "notes": ["The spectrum is that of independent particles, without local fields or spin–orbit coupling. The free electrons' damping isn't calculated, but taken as 0.1 eV. The transitions between bands are smeared by 0.1 eV, and their lifetimes, which would smooth peaks and dips, are left out.", "A reflectance is a flat surface's at normal incidence, and the colour is that of its mirror reflection in daylight. They and ε are means over polarisations. The film is free-standing and has that mean ε, and the sunlight is AM1.5G. The sphere is far smaller than the wavelength, and a value for a range is a mean over photon energy.", "r²SCAN puts the filled d bands of Au too high, so any transitions from them begin too low, in a true metal by some tenths of an eV.", "The lowest plasmon is taken as the first energy at which ε₁ rises through zero with an ε₂ under 2, or under 5 if that zero is sharp. The strongest peak of energy loss can lie far higher."], "values": {"unscreened_plasma_energy_of_free_electrons_eV": 5.65, "least_unscreened_plasma_energy_over_polarisations_eV": 5.06, "polarisation_of_plasmon_and_onset": "in the direction in which the crystal conducts best", "lowest_plasmon_eV": 3.99, "interband_onset_eV": null, "width_of_clear_window_above_plasmon_eV": 0.0, "reflectance_percent": {"450 nm": 62, "550 nm": 64, "633 nm": 72, "650 nm": 74}, "permittivity_at_633_nm": {"ε1": -15, "ε2": 9.3}, "interband_ε2": {"0.5 eV": 67, "0.75 eV": 25, "1 eV": 12, "1.25 eV": 15, "1.5 eV": 17, "2 eV": 8.1, "3 eV": 5.0, "5 eV": 5.9}, "plasmonic_quality_−ε1/ε2_at_633_nm": 1.6, "colour_CIELAB": {"L*": 84, "a*": 3, "b*": 2, "C*": 4}, "sunlight_absorbed_by_an_opaque_piece_percent": 25, "daylight_through_a_10_nm_film_percent": 44, "width_of_hyperbolic_range_eV": 0.0, "absorption_of_a_small_sphere_in_water_um2_per_um3": {"400 to 700 nm": 26, "700 to 1350 nm": 4.7}, "mean_interband_ε2_from_800_to_2500_nm": 22}, "structure": {"cell": {"a": 10.831, "b": 4.472, "c": 8.575, "beta": 109.53}, "sites": [["Ca", "2a", 0, 0, 0], ["Ca", "4i", 0.327, 0, 0.339], ["Au", "4i", 0.3949, 0, 0.7288], ["Zn", "4i", 0.0447, 0, 0.3824], ["Zn", "4i", 0.2747, 0, 0.947]], "relaxed_in": "r²SCAN", "starting_structure": "a calculated one from the Alexandria database"}, "ground_state": {"method": "r²SCAN", "program": "dft", "energy_above_hull_meV_per_atom": 30, "magnetic_order": "none"}, "notes_on_the_results": {"notes": ["The free electrons' plasma energy is 5.65 eV (6.2 along b, 5.6 at 18° from c and 5.1 at 38° from a). The plasmon is given for light polarised in the direction in which the crystal conducts best. With the transitions between bands, the lowest plasmon lies at 3.99 eV, where that polarisation's ε₁ rises through zero and ε₂, with the free electrons' part, is 2.0.", "Up to 8 eV, the mean ε₂ of the transitions between bands has local peaks of 17 at 1.5 eV and 5.9 at 5.0 eV. For light polarised in the direction in which the crystal conducts best, the ε₂ of the transitions between bands is already over 1 at 0.3 eV, the lowest energy that is looked at, so no onset is given. It is over 1 at the plasmon, so no clear window, in which it would stay under 1, opens there.", "At 633 nm, by axis, ε is −21 + 12i at 26° from c, −21 + 13i along b and −2.9 + 2.8i at 46° from a. Depending on the polarisation, the reflectance runs from 54 to 81%, a contrast of 27 points.", "Between 0.5 and 5 eV, a small sphere of it in water absorbs with its most prominent peak at 3.51 eV, where its cross-section for each volume is 156 μm² per μm³ and ε is −3.1 + 1.7i for the polarisation that absorbs most. The sphere's plasmon needs ε₁ near −3.5 and a small ε₂.", "From 4.97 eV to 6.03 eV, ε₁ is negative for one polarisation and positive for another, and that is the widest of several such stretches. But to count as hyperbolic it has to be larger in size than ε₂ in both, and no such range is 0.05 eV wide. Within that stretch it comes nearest at 5.68 eV, where ε is −1.8 + 4.1i along b and 0.76 + 4.0i at 43° from a."]}, "run_times": {"this_property": ["r²SCAN single point with independent-particle optics (9 atoms, 375 k-points, 131 bands, k·p interpolation between the k-points): 48 s on 16 vCPUs (AMD EPYC)."]}}